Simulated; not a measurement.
{"material": "amorphous Ni₄₉Fe₄₀Hf₁₁", "nominal_atomic_percent": {"Fe": 40.0, "Hf": 11.0, "Ni": 49.0}, "how_its_cells_were_made": "The learned potential PET-OMat-S 1.0 cooled 4 melts of about 100 atoms (starting temperature 1900 to 2100 K) at 15 to 17 K/ps, with its pressure corrected to DFT's, to 45% of their starting temperature, and then to 300 K in a few ps. VASP, in r²SCAN at one k-point, with collinear spin from a ferromagnetic start, then relaxed each glass's atoms and volume at 0 K. So fast a quench leaves more disorder than a real glass has, and the composition may really crystallise or unmix.", "cell": "Number 3 of 3. One cell's values scatter about the glass's.", "atoms_in_the_cell": {"Fe": 40, "Hf": 11, "Ni": 49}, "structure": {"method": "A learned potential's quench, relaxed in r²SCAN by VASP.", "cubic_cell_side_angstrom": 10.728, "positions_angstrom": {"Fe": [[4.81, 3.47, 3.27], [7.9, 3.4, 2.48], [3.07, 2.02, 2.47], [2.48, 5.98, 1.25], [4.25, 0.02, 8.84], [4.51, 9.21, 7.11], [2.83, 0.14, 4.17], [2.3, 9.01, 8.21], [9.94, 0.96, 7.06], [2.75, 4.96, 9.52], [10.37, 7.8, 9.24], [8.83, 9.04, 0.34], [9.21, 1.58, 4.07], [2.15, 2.68, 5.02], [0.47, 4.09, 8.92], [8.59, 4.13, 4.92], [4.56, 6.04, 10.58], [10.58, 3.03, 5.64], [10.35, 3.65, 3.13], [0.3, 5.87, 2.24], [6.78, 8.57, 5.79], [1.25, 3.39, 1.15], [5.04, 3.65, 10.02], [3.71, 1.37, 0.21], [9.23, 3.29, 7.87], [0.43, 7.39, 6.34], [0.3, 5.31, 4.69], [8.81, 7.96, 7.23], [9.26, 8.01, 2.59], [5.25, 0.78, 3.1], [4.65, 8.33, 9.49], [7.42, 9.51, 2.76], [2.9, 0.4, 6.66], [0.52, 7.58, 3.9], [8.88, 6.76, 5.0], [9.25, 6.65, 0.52], [3.84, 4.55, 5.28], [6.61, 4.99, 3.98], [9.76, 10.5, 1.98], [8.65, 5.62, 2.76]], "Hf": [[3.36, 6.7, 7.21], [6.7, 7.28, 1.14], [9.55, 9.51, 4.96], [7.79, 3.31, 10.49], [10.42, 1.54, 9.83], [5.67, 10.24, 0.64], [3.71, 2.91, 7.65], [5.94, 0.91, 6.9], [4.41, 6.24, 3.07], [1.02, 8.4, 1.19], [7.52, 5.49, 7.21]], "Ni": [[6.63, 3.22, 8.15], [6.63, 9.79, 8.93], [6.88, 7.36, 3.78], [9.73, 2.02, 1.5], [6.73, 5.56, 9.76], [7.28, 0.14, 4.66], [3.94, 8.03, 1.1], [0.65, 5.89, 10.56], [8.05, 10.27, 6.87], [2.73, 8.34, 3.28], [5.71, 2.31, 1.31], [5.91, 1.46, 9.65], [2.9, 9.78, 10.48], [0.23, 9.59, 7.34], [2.1, 8.96, 5.61], [1.32, 0.73, 1.03], [8.05, 2.13, 6.18], [9.1, 9.93, 8.9], [2.46, 7.38, 9.9], [0.79, 0.59, 5.44], [9.84, 4.33, 0.73], [4.35, 1.93, 5.09], [4.33, 8.0, 5.05], [8.07, 1.33, 8.56], [1.97, 0.57, 8.87], [3.68, 3.97, 1.14], [9.23, 5.46, 9.21], [4.89, 10.23, 5.02], [0.82, 9.89, 3.34], [8.06, 0.55, 0.05], [1.16, 2.26, 7.48], [0.8, 1.6, 3.23], [6.1, 4.74, 1.42], [5.05, 5.1, 8.04], [7.57, 1.05, 2.31], [5.59, 6.2, 5.73], [3.33, 10.3, 1.98], [5.91, 3.69, 5.96], [1.06, 6.27, 8.25], [5.14, 8.94, 2.95], [10.06, 5.29, 6.87], [2.41, 6.44, 4.82], [7.86, 7.63, 9.41], [0.52, 9.83, 9.96], [1.73, 4.56, 6.62], [6.72, 2.39, 4.21], [6.1, 7.53, 7.82], [2.22, 2.71, 9.84], [2.25, 4.4, 3.2]]}}, "density": {"method": "The volume that VASP's r²SCAN gave after the learned potential's quench.", "known_error": "Against 31 measured amorphous metals it was 3% high on average, and its root-mean-square error in a change was 9%.", "g_per_cm3": 9.51}}